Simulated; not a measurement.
{"formula": "Sc2O3", "space_group": "Ia-3", "property": "a dopant's or impurity's charge states, levels and formation energy", "of": {"defect": "N on O's site"}, "series": ["Guests on O's site in Sc2O3 (Ia-3)", "N on O's site in different crystals"], "results": {"r²SCAN": {"method": {"name": "r²SCAN supercell at one k-point, searched from several starting structures in PBEsol, corrected for its size, and set against HSE06's band edges, with the energies of the states that are stable or nearly so from a larger supercell of 160 atoms", "program": "VASP 6.6.1 for the supercells and the alignment of the band edges, and our DFT code for the host's permittivities, gap in HSE06 and competing phases, with our own scripts for the search, the relaxations and the size correction", "known_error": "As it's run here, 23 levels of single acceptors were 0.20 eV from measured ones on average, or 48% of their mean depth, and mostly too deep. It gave no value for 1 more, which may be the harder ones. The tests of the method as it's run here weren't blind: the calculation, and our rules for which values count, were refined after results on those cases had been seen, though nothing was fitted to them. With earlier builds and no larger supercell, a blind test missed our pass mark on 15 acceptors, whose depths were 0.20 eV from measured ones on average (75% of the mean depth), and mostly too large. Formation energies were checked only for 8 interstitial 3d metals in Si, and were 0.43 eV (16%) from measured ones on average, and mostly too low.", "formation_energies": "They are VASP's, all raised by 0.01 eV, which is our DFT code's difference from it on single points at a charge of −1, each with its own elements. That is because VASP's PAW files here are lighter. At a charge of +4 the shifted energy still lies about 0.25 eV above our DFT code's."}, "values": {"host_band_gap_in_HSE06_eV": 5.69, "stable_charges": [4, 2, 0, -1], "further_charges_may_be_stable": true, "transition_levels": [{"charges": "+4/+2", "above_valence_band_eV": 1.1, "below_conduction_band_eV": 4.59}, {"charges": "+2/0", "above_valence_band_eV": 1.63, "below_conduction_band_eV": 4.06}, {"charges": "0/-1", "above_valence_band_eV": 2.15, "below_conduction_band_eV": 3.54}], "formation_energy_with_fermi_level_at_valence_band_top_eV": {"+5": -2.85, "+4": -2.99, "+2": -0.8, "+1": 0.88, "0": 2.47, "-1": 4.62}, "formation_energy_with_fermi_level_in_mid_gap_eV": 1.77, "growth_for_these_energies": {"favours_the_defect": "most", "chemical_potentials_from_elements_at_0_K_eV": {"N": -1.03, "O": -4.22}, "in_equilibrium_with": ["N₂ gas at 1000 K and 1 bar", "solid ScN from the Materials Project"]}, "unpaired_electrons": {"+4": 1, "+2": 1, "0": 1, "-1": 0}}, "bader_charges": {"method": "Bader's partition of r²SCAN's density in our DFT code, on VASP's structures and spins, in units of e. They are usually much smaller than formal charges.", "by_the_cell's_charge": {"+4": {"guest": 0.09, "atom_that_it_replaces": -1.4, "nearest_neighbours": [{"element": "O", "count": 2, "mean_charge": -0.85, "in_the_perfect_crystal": -1.4}]}, "+2": {"guest": -0.6, "atom_that_it_replaces": -1.4, "nearest_neighbours": [{"element": "O", "count": 1, "mean_charge": -0.85, "in_the_perfect_crystal": -1.4}]}, "0": {"guest": -1.34, "atom_that_it_replaces": -1.4, "nearest_neighbours": [{"element": "Sc", "count": 4, "mean_charge": 2.07, "in_the_perfect_crystal": 2.1}]}, "−1": {"guest": -1.75, "atom_that_it_replaces": -1.4, "nearest_neighbours": [{"element": "Sc", "count": 4, "mean_charge": 2.04, "in_the_perfect_crystal": 2.1}]}}}, "second_code": {"method": "Our DFT code repeated the stable states in r²SCAN as single points on VASP's structures and spins, with its own PAW files and its own energies of the elements. It then searched each for a lower electronic state, with the spin free and the atoms held. The structures, the band edges, any change in a larger supercell and any hydrogen-like estimate are taken from the first calculation, so those aren't checked.", "levels_above_valence_band": {"(+4/+2)": {"VASP_eV": 1.1, "dft_eV": 1.18, "difference_as_percent_of_the_gap": 1.3}, "(+2/0)": {"VASP_eV": 1.63, "dft_eV": 1.69, "difference_as_percent_of_the_gap": 1.0}, "(0/−1)": {"VASP_eV": 2.15, "dft_eV": 2.14, "difference_as_percent_of_the_gap": -0.2}}, "formation_energy_from_the_elements_in_mid_gap": {"VASP_eV": 4.95, "dft_eV": 4.96, "difference_as_percent": 0.2}, "search_by_charge": {"+4": "It found no state more than 0.05 eV lower.", "+2": "It found no state more than 0.05 eV lower.", "0": "It found no state more than 0.05 eV lower.", "−1": "It found no state more than 0.05 eV lower."}}, "g0w0": {"method": "Our DFT code ran G₀W₀ from r²SCAN, without spin–orbit coupling, on the host's own cell, with a k-mesh of 2×2×2, and on the defect's closed shells, with the supercell's 80 sites and one k-point. A closed shell's quasiparticle gives the level with the atoms held, and our own code corrects that for the cell's size, taking its charge as a point. VASP's energy of the relaxation that follows is added where an electron leaves, and subtracted where one arrives. A level that takes several electrons at once is the mean of its steps. These levels weren't converged in the cell's size or checked against measurements, and a d or f level can depend strongly on the functional from which G₀W₀ starts.", "host's_gap_eV": 6.34, "levels": {"(+2/0)": {"r²SCAN's_level_as_percent_of_HSE06's_gap": 29, "G₀W₀'s_level_above_its_valence_band_eV": 2.08, "as_percent_of_its_gap": 33, "steps": [{"from_charge": 1, "to_charge": 2, "G₀W₀'s_level_with_the_atoms_held_eV": 0.92, "r²SCAN's_relaxation_energy_eV": 1.05, "change_in_a_larger_supercell_eV": -0.03}, {"from_charge": 1, "to_charge": 0, "G₀W₀'s_level_with_the_atoms_held_eV": 5.87, "r²SCAN's_relaxation_energy_eV": 3.66, "change_in_a_larger_supercell_eV": 0.01}]}, "(0/−1)": {"r²SCAN's_level_as_percent_of_HSE06's_gap": 38, "G₀W₀'s_level_above_its_valence_band_eV": 2.36, "as_percent_of_its_gap": 37, "steps": [{"from_charge": -1, "to_charge": 0, "G₀W₀'s_level_with_the_atoms_held_eV": 1.37, "r²SCAN's_relaxation_energy_eV": 0.97, "change_in_a_larger_supercell_eV": 0.02}]}}}}, "HSE06": {"method": {"name": "HSE06 supercell at one k-point, with the atoms relaxed from where r²SCAN left them after a search in PBEsol, and corrected for its size, with r²SCAN's changes of energy in a larger supercell of 160 atoms", "program": "Our DFT code, after the semilocal runs in VASP 6.6.1, with our own scripts for the search, the relaxations and the size correction", "known_error": "As it's run here, 22 levels of single acceptors were 0.12 eV from measured ones on average, or 29% of their mean depth. It gave no value for 2 more, which may be the harder ones. The tests of the method as it's run here weren't blind: the calculation, and our rules for which values count, were refined after results on those cases had been seen, though nothing was fitted to them."}, "values": {"host_band_gap_eV": 5.71, "stable_charges": [5, 4, 2, 1, 0, -1], "further_charges_may_be_stable": true, "transition_levels": [{"charges": "+5/+4", "above_valence_band_eV": 0.12, "below_conduction_band_eV": 5.59}, {"charges": "+4/+2", "above_valence_band_eV": 1.31, "below_conduction_band_eV": 4.4}, {"charges": "+2/+1", "above_valence_band_eV": 1.88, "below_conduction_band_eV": 3.84}, {"charges": "+1/0", "above_valence_band_eV": 1.89, "below_conduction_band_eV": 3.83}, {"charges": "0/-1", "above_valence_band_eV": 2.21, "below_conduction_band_eV": 3.51}], "capture_of_a_carrier": {"charge_before": 0, "captures": "electron", "zero_phonon_line_eV": 3.51, "relaxation_energy_eV": 1.18, "mean_phonon_energy_meV": 63, "huang_rhys_factor": 18.8, "classical_barrier_to_nonradiative_capture_eV": 1.15, "emission_peak_if_radiative_eV": 2.33, "emission_width_at_300_K_eV": 0.7}}}, "DD-RSH-CAM": {"method": {"name": "DD-RSH-CAM supercell at one k-point, with the atoms relaxed from where r²SCAN left them after a search in PBEsol, and corrected for its size, with r²SCAN's changes of energy in a larger supercell of 160 atoms", "program": "Our DFT code, after the semilocal runs in VASP 6.6.1, with our own scripts for the search, the relaxations and the size correction", "known_error": "As it's run here, 20 levels of single acceptors were 0.53 eV from measured ones on average, or 122% of their mean depth, and mostly too deep. We count that as a miss. It gave no value for 4 more, which may be the harder ones. The tests of the method as it's run here weren't blind: the calculation, and our rules for which values count, were refined after results on those cases had been seen, though nothing was fitted to them."}, "values": {"host_band_gap_eV": 7.28, "stable_charges": [5, 4, 2, 0, -1], "further_charges_may_be_stable": true, "transition_levels": [{"charges": "+5/+4", "above_valence_band_eV": 0.81, "below_conduction_band_eV": 6.47}, {"charges": "+4/+2", "above_valence_band_eV": 2.2, "below_conduction_band_eV": 5.08}, {"charges": "+2/0", "above_valence_band_eV": 2.71, "below_conduction_band_eV": 4.57}, {"charges": "0/-1", "above_valence_band_eV": 3.23, "below_conduction_band_eV": 4.04}], "capture_of_a_carrier": {"charge_before": 0, "captures": "electron", "zero_phonon_line_eV": 4.04, "relaxation_energy_eV": 1.29, "mean_phonon_energy_meV": 64, "huang_rhys_factor": 20.1, "classical_barrier_to_nonradiative_capture_eV": 1.48, "emission_peak_if_radiative_eV": 2.76, "emission_width_at_300_K_eV": 0.74}}}}, "formation_energy_from_the_elements_in_mid_gap": {"about": "The guest comes from its element at 0 K, and any atom that it replaces returns to its own, so no compound limits their chemical potentials. The Fermi level is in the middle of HSE06's gap, and each method has its own lowest charge there. The elements have r²SCAN's structures and magnetic orders in each method, but for weak moments and moves worth under 0.05 eV, and any change that r²SCAN found in a larger supercell is added in each. Unless it's noted otherwise, the r²SCAN and rev-vdW-DF2 values are VASP's, shifted by our DFT code's difference from it on single points in r²SCAN. The HSE06 value comes from the same code and supercells as its levels, with no dispersion forces. The rev-vdW-DF2 value comes from single points in VASP on r²SCAN's structures and spins, at each charge within 0.5 eV of the lowest in r²SCAN. HSE06's and rev-vdW-DF2's formation energies haven't been checked against measurements.", "r²SCAN": {"program": "VASP, shifted towards our DFT code", "charge": -1, "energy_eV": 4.96}, "HSE06": {"program": "our DFT code", "charge": -1, "energy_eV": 5.1, "by_charge_with_fermi_level_at_valence_band_top_eV": {"+5": -0.76, "+4": -0.64, "+2": 1.99, "+1": 3.86, "0": 5.75, "−1": 7.96}}, "rev-vdW-DF2": {"program": "VASP, shifted towards our DFT code", "charge": -1, "energy_eV": 4.73}, "agreement": {"on_the_sign": "they agree", "spread_eV": 0.37, "spread_as_percent_of_the_mean_size": 8}}, "explaining_quantities": {"about": "These are for the first supercell, and the charges that came out stable, except those whose energy is only an estimate. Each functional relaxes from the last one's structure, and stops once it's predicted to gain under 8 meV more (16 in r²SCAN, after its first step), so distances may be a few hundredths of an Å off its own minimum, or still the last one's. One k-point can split bonds that should be equal, by as much as 6% for a soft centre in a narrow gap, and so a splitting of that size doesn't show a real distortion. A guest's move off its site may be false too. Orbitals are Kohn–Sham ones at the supercell's one k-point, which misses the band edges, and count from that functional's own valence-band top with no correction for the cell's charge, so they aren't transition levels. The nearest atoms needn't all be bonded.", "host_band_edges_on_r²SCAN's_structure_with_the_mean_potentials_aligned": {"r²SCAN": {"valence_band_top_eV": 0.0, "conduction_band_bottom_eV": 4.45}, "HSE06": {"valence_band_top_eV": -0.68, "conduction_band_bottom_eV": 5.02}}, "host_static_permittivity_in_r²SCAN_principal_values": [15.6, 15.6, 15.6], "r²SCAN": {"moments_and_shares": "within VASP's atomic spheres", "nearest_atoms_of_the_replaced_atom_Å": {"Sc": [2.08, 2.12, 2.12, 2.16]}, "by_charge": {"+4": {"nearest_atoms_Å": {"O": [1.36, 1.37], "Sc": [2.4, 2.56]}, "guest_off_its_site_Å": 1.98, "largest_move_of_a_host_atom_Å": 0.4, "the_cell's_moment_μB": 1, "moment_on_the_guest_μB": 0.5, "highest_filled_orbital": {"eV": 0.02, "percent_on_the_guest": 40}, "lowest_empty_orbital": {"eV": 2.26, "percent_on_the_guest": 53}}, "+2": {"nearest_atoms_Å": {"O": [1.37], "Sc": [2.11, 2.36, 2.42]}, "guest_off_its_site_Å": 0.73, "largest_move_of_a_host_atom_Å": 0.79, "the_cell's_moment_μB": 1, "moment_on_the_guest_μB": 0.46, "highest_filled_orbital": {"eV": 0.71, "percent_on_the_guest": 42}, "lowest_empty_orbital": {"eV": 1.97, "percent_on_the_guest": 48}}, "0": {"nearest_atoms_Å": {"Sc": [2.11, 2.15, 2.18, 2.3]}, "guest_off_its_site_Å": 0.11, "largest_move_of_a_host_atom_Å": 0.07, "the_cell's_moment_μB": 1, "moment_on_the_guest_μB": 0.53, "highest_filled_orbital": {"eV": 0.52, "percent_on_the_guest": 45}, "lowest_empty_orbital": {"eV": 2.07, "percent_on_the_guest": 50}}, "-1": {"no_atom_moved_in_this_functional": true, "nearest_atoms_Å": {"Sc": [2.04, 2.06, 2.07, 2.11]}, "guest_off_its_site_Å": 0.01, "largest_move_of_a_host_atom_Å": 0.07, "the_cell's_moment_μB": 0, "highest_filled_orbital": {"eV": 0.94, "percent_on_the_guest": 48}, "lowest_empty_orbital": {"eV": 4.7, "percent_on_the_guest": 0}}}}, "HSE06": {"moments_and_shares": "Hirshfeld's and Voronoi's, in our DFT code", "nearest_atoms_of_the_replaced_atom_Å": {"Sc": [2.08, 2.12, 2.12, 2.15]}, "by_charge": {"+5": {"nearest_atoms_Å": {"O": [1.24, 1.25], "Sc": [2.48, 2.61]}, "guest_off_its_site_Å": 2.05, "largest_move_of_a_host_atom_Å": 0.57, "the_cell's_moment_μB": 0, "highest_filled_orbital": {"eV": -0.14, "percent_on_the_guest": 0}, "lowest_empty_orbital": {"eV": 2.08, "percent_on_the_guest": 48}}, "+4": {"nearest_atoms_Å": {"O": [1.34, 1.35], "Sc": [2.41, 2.57]}, "guest_off_its_site_Å": 1.98, "largest_move_of_a_host_atom_Å": 0.42, "the_cell's_moment_μB": 1, "moment_on_the_guest_μB": 0.57, "highest_filled_orbital": {"eV": 0.11, "percent_on_the_guest": 42}, "lowest_empty_orbital": {"eV": 3.66, "percent_on_the_guest": 53}}, "+2": {"nearest_atoms_Å": {"O": [1.37], "Sc": [2.1, 2.38, 2.44]}, "guest_off_its_site_Å": 0.75, "largest_move_of_a_host_atom_Å": 0.77, "the_cell's_moment_μB": 1, "moment_on_the_guest_μB": 0.6, "highest_filled_orbital": {"eV": 0.79, "percent_on_the_guest": 49}, "lowest_empty_orbital": {"eV": 3.29, "percent_on_the_guest": 55}}, "+1": {"nearest_atoms_Å": {"O": [1.54], "Sc": [2.05, 2.23, 2.24]}, "guest_off_its_site_Å": 0.66, "largest_move_of_a_host_atom_Å": 0.72, "the_cell's_moment_μB": 0, "highest_filled_orbital": {"eV": 1.11, "percent_on_the_guest": 57}, "lowest_empty_orbital": {"eV": 5.55, "percent_on_the_guest": 14}}, "0": {"nearest_atoms_Å": {"Sc": [2.1, 2.14, 2.18, 2.3]}, "guest_off_its_site_Å": 0.13, "largest_move_of_a_host_atom_Å": 0.07, "the_cell's_moment_μB": 1, "moment_on_the_guest_μB": 0.71, "highest_filled_orbital": {"eV": 0.57, "percent_on_the_guest": 54}, "lowest_empty_orbital": {"eV": 3.22, "percent_on_the_guest": 61}}, "-1": {"no_atom_moved_in_this_functional": true, "nearest_atoms_Å": {"Sc": [2.04, 2.06, 2.07, 2.11]}, "guest_off_its_site_Å": 0.01, "largest_move_of_a_host_atom_Å": 0.07, "the_cell's_moment_μB": 0, "highest_filled_orbital": {"eV": 1.14, "percent_on_the_guest": 59}, "lowest_empty_orbital": {"eV": 5.97, "percent_on_the_guest": 1}}}}, "DD-RSH-CAM": {"moments_and_shares": "Hirshfeld's and Voronoi's, in our DFT code", "nearest_atoms_of_the_replaced_atom_Å": {"Sc": [2.08, 2.12, 2.12, 2.15]}, "by_charge": {"+5": {"nearest_atoms_Å": {"O": [1.22, 1.23], "Sc": [2.49, 2.6]}, "guest_off_its_site_Å": 2.06, "largest_move_of_a_host_atom_Å": 0.59, "the_cell's_moment_μB": 0, "highest_filled_orbital": {"eV": -0.15, "percent_on_the_guest": 0}, "lowest_empty_orbital": {"eV": 3.64, "percent_on_the_guest": 49}}, "+4": {"nearest_atoms_Å": {"O": [1.33, 1.33], "Sc": [2.42, 2.58]}, "guest_off_its_site_Å": 1.98, "largest_move_of_a_host_atom_Å": 0.44, "the_cell's_moment_μB": 1, "moment_on_the_guest_μB": 0.6, "highest_filled_orbital": {"eV": 0.06, "percent_on_the_guest": 42}, "lowest_empty_orbital": {"eV": 5.39, "percent_on_the_guest": 53}}, "+2": {"nearest_atoms_Å": {"O": [1.37], "Sc": [2.1, 2.39, 2.45]}, "guest_off_its_site_Å": 0.76, "largest_move_of_a_host_atom_Å": 0.77, "the_cell's_moment_μB": 1, "moment_on_the_guest_μB": 0.63, "highest_filled_orbital": {"eV": 0.95, "percent_on_the_guest": 52}, "lowest_empty_orbital": {"eV": 4.86, "percent_on_the_guest": 55}}, "0": {"nearest_atoms_Å": {"Sc": [2.11, 2.15, 2.19, 2.31]}, "guest_off_its_site_Å": 0.14, "largest_move_of_a_host_atom_Å": 0.07, "the_cell's_moment_μB": 1, "moment_on_the_guest_μB": 0.74, "highest_filled_orbital": {"eV": 0.79, "percent_on_the_guest": 60}, "lowest_empty_orbital": {"eV": 4.86, "percent_on_the_guest": 60}}, "-1": {"nearest_atoms_Å": {"Sc": [2.04, 2.06, 2.06, 2.1]}, "guest_off_its_site_Å": 0.02, "largest_move_of_a_host_atom_Å": 0.07, "the_cell's_moment_μB": 0, "highest_filled_orbital": {"eV": 1.35, "percent_on_the_guest": 62}, "lowest_empty_orbital": {"eV": 7.53, "percent_on_the_guest": 1}}}}}, "structure": {"host": {"relaxed_in": "r²SCAN", "relaxed_by": "our DFT code", "cell": {"a": 9.834}, "sites": [["Sc", "8a", 0, 0, 0], ["Sc", "24d", 0.2859, 0, 0.25], ["O", "48e", 0.0955, 0.1415, 0.6312]], "starting_structure": "a measured one from the Crystallography Open Database"}, "defect_in_r²SCAN": {"supercell_vectors_Å": [[0.0, 0.0, -9.834], [0.0, 9.834, 0.0], [9.834, 0.0, 0.0]], "the_16_nearest_atoms_from_the_guest_by_charge_Å": {"+4": [["O", -0.63, 0.46, 1.11], ["O", -0.66, -1.12, -0.42], ["Sc", 0.59, -0.47, -2.28], ["Sc", 0.59, 2.35, 0.83], ["Sc", -2.54, -0.35, 0.42], ["O", 1.9, -1.59, -1.1], ["O", 1.91, 0.99, 1.75], ["Sc", 2.73, -0.45, 0.47], ["O", 1.52, -1.77, 1.64], ["Sc", 0.65, -2.92, 0.14], ["Sc", 0.64, -0.37, 2.96], ["O", -0.82, 0.89, -3.0], ["O", -0.29, 3.14, -0.79], ["O", -3.07, 0.93, -1.11], ["Sc", -1.92, 2.43, -2.06], ["O", -0.44, -1.78, -3.32]], "+2": [["O", -0.91, 1.03, -0.01], ["Sc", -0.45, 0.55, 1.99], ["Sc", -0.5, -1.97, -1.2], ["Sc", 2.07, 0.26, -1.22], ["O", 0.84, -0.97, -2.5], ["O", 0.97, 1.75, -2.09], ["O", -1.89, -0.66, -2.1], ["Sc", 1.7, -1.97, 1.44], ["O", 0.97, -0.65, 2.86], ["O", 3.03, -0.92, 0.27], ["O", -1.76, -1.0, 2.46], ["O", 0.93, -3.1, -0.15], ["Sc", -0.46, 0.55, -3.23], ["Sc", -0.39, 3.07, -1.18], ["Sc", -3.0, 0.82, -1.2], ["O", 0.84, 2.1, 2.46]], "0": [["Sc", -0.92, 0.99, 1.63], ["Sc", 1.59, 0.65, -1.3], ["Sc", -0.9, -1.52, -1.28], ["Sc", 1.22, -1.51, 1.23], ["O", -1.83, 2.0, 0.04], ["O", 2.7, -0.55, 0.14], ["O", 0.39, -0.55, -2.68], ["O", 0.49, -0.21, 2.72], ["O", 0.49, -2.77, -0.3], ["O", 0.49, 2.14, -2.2], ["O", -2.3, -0.22, -2.19], ["O", -2.21, -0.56, 2.3], ["O", -2.2, -2.45, 0.14], ["O", 2.64, 2.14, -0.32], ["O", 0.39, 2.51, 2.3], ["Sc", -0.91, 0.96, -3.37]], "-1": [["Sc", -0.92, 1.03, 1.5], ["Sc", -0.91, -1.36, -1.25], ["Sc", 1.48, 0.7, -1.26], ["Sc", 1.14, -1.37, 1.14], ["O", 2.72, -0.48, 0.11], ["O", 0.45, -0.12, 2.75], ["O", 0.45, -2.73, -0.35], ["O", 0.35, -0.47, -2.73], ["O", -1.91, 2.15, 0.01], ["O", 0.45, 2.24, -2.24], ["O", -2.25, -0.48, 2.25], ["O", -2.35, -0.11, -2.24], ["O", -2.24, -2.36, 0.11], ["O", 2.59, 2.23, -0.35], ["O", 0.35, 2.58, 2.25], ["O", -0.01, -2.8, 2.34]]}}}, "notes": {"on all the methods": ["Charges from +5 to −1 were calculated, in a supercell of 80 atoms whose images lie 9.8 Å apart. There, at one mean-value k-point, away from Γ, VASP relaxed 130 defect structures with PBEsol, and then, with r²SCAN, the best at each charge that the defect held. A relaxation stops, often at its first step in the second functional, once it is predicted to gain under 4 meV more in the first or 8 meV in the second (16 after its first step), and that gain is counted. One that runs out of steps may have up to 50 meV left. The size correction (after Kumagai and Oba) uses a static permittivity of 15.6. Of the structures in PBEsol, 60 began from random distortions, at charges of +5, +4, +3, +2, +1, 0 and −1, and 30 of these came to no usable end. Where PBEsol left other forms near the best there, the lowest few were relaxed in r²SCAN too. Last, eleven in PBEsol began from the best structure of a nearby charge. That stage found no clearly lower state that is counted. Since the first supercell's size can decide between close structures, one more of them, at a charge of +5, was relaxed in r²SCAN in a larger one too. No clearly lower state came of that.", "Only the nearest neighbours are listed, so longer bonds may be left out.", "Every value leaves out spin–orbit coupling, which in r²SCAN hardly changes the host's gap.", "The host was relaxed with its symmetry kept. On a coarser k-mesh that both codes took, VASP's gap with the supercell's PAW files differs from our DFT code's in HSE06 by −0.010 eV (−0.2%), and in DD-RSH-CAM by +0.015 eV (+0.2%).", "DD-RSH-CAM's share of exact exchange comes from the electronic permittivity in r²SCAN, and wasn't made self-consistent. Fitted to the screening in the random-phase approximation on r²SCAN's bands, its inverse range is 1.45 Å⁻¹.", "The search can still miss a lower structure. In 91 settled defects of a random sample, twelve further random starting structures at each charge that they held lowered the least energy at some Fermi level by over 0.1 eV in 11, in r²SCAN's first supercell. The median of those falls was 0.4 eV (17% of the gap), and the largest 1.9 eV. Counting unstable charges too, 27 of 424 states fell by over 0.1 eV. This record's values include no such further random structures.", "To scale any error here, 0.1 eV is 1.8% of this crystal's gap in HSE06. The tests and other runs of ours that the methods' notes cite mostly used earlier builds of the programs."], "on r²SCAN": ["Aligned by the mean electrostatic potential, HSE06's valence-band top lies 0.68 eV below r²SCAN's, and its conduction-band bottom 0.57 eV above r²SCAN's, whose gap is 4.45 eV with the supercell's settings. Unless it is said below, a deep level stays put while those edges move, so its depth changes by that edge's shift.", "With r²SCAN, VASP also relaxed the states that are stable or nearly so in a larger supercell, of 160 atoms whose images lie 13.9 Å apart, and corrected them likewise. That changed their energies by +0.18 eV at +5, +0.13 eV at +4, +0.16 eV at +3, +0.02 eV at +2, −0.01 eV at +1, 0.00 eV at 0 and +0.02 eV at −1. The results include those changes, while the structures and the relaxation that follows a capture are the first cell's. Any other charge takes the change of the nearest one that was repeated. Counting from the valence-band top, the first cell alone gave (+4/+2) at 1.15 eV; (+2/0) at 1.64 eV; (0/−1) at 2.13 eV.", "The level (+4/+2) takes more than one electron at once (negative U), and there the charge +3 lies 0.12 eV higher. The level (+2/0) takes more than one electron at once, but there the charge +1 lies 0.05 eV higher, so near that a negative U isn't shown.", "At a charge of −1, it has 4 Sc at 2.04 to 2.11 Å, where O had 4 Sc at 2.08 to 2.16 Å. At a charge of 0, with one unpaired electron and 67% of the atoms' spin on one N, it has 4 Sc at 2.11 to 2.30 Å, where O had 4 Sc at 2.08 to 2.16 Å. At a charge of +2, with one unpaired electron and 86% of the atoms' spin on one N and one O, it has 1 O at 1.37 Å and 1 Sc at 2.11 Å, where O had 4 Sc at 2.08 to 2.16 Å (of which 3 Sc are now 2.36 to 2.98 Å away), and lies 0.7 Å off the site, and one O atom has moved 0.8 Å towards the defect's site. At a charge of +4, with one unpaired electron and 63% of the atoms' spin on one N, it has 2 O at 1.36 Å, where O had 4 Sc at 2.08 to 2.16 Å (of which 4 Sc are now 2.40 to 4.34 Å away), and lies 2.0 Å off the site.", "Of that relaxation, 0.34 eV is the correction for the cell's size, mostly for the ions' polarisation beyond it. The motion and its forces are only those within the cell. By the forces that set off that motion, the phonons' mean energy is 62 meV, and so the Huang–Rhys factor is 18. That makes the band 0.63 eV wide at half its height in the cold, and 0.69 eV at 300 K. The two states' parabolas cross 1.3 eV up, which is the classical barrier to capture without light. Any error in HSE06's gap passes into these energies. Stiff modes rule the phonons' mean energy, so the Huang–Rhys factor is a lower bound. In our tests of an earlier version of this method in GaN, emission peaks were 0.15 to 0.9 eV too low, or 4 to 26% of its gap.", "N₂ and O₂ are taken as no richer than at 1000 K and 1 bar, and all else is at 0 K. With the Fermi level less than 0.75 eV above the valence-band top, or less than 1.07 eV below the conduction-band bottom, its energy is below zero, so it would form until it had pushed the Fermi level back.", "The size correction reaches 2.9 eV in the first supercell, so the energy at a charge of +5 and +4 is less sure. HSE06 often makes so wide a gap too narrow, by a few tenths of an eV or, in the widest, by over 2 eV, so levels may lie further from one edge or both than is given, and one just inside the true gap may be missed. The edges' error also passes into the formation energies of charged states, and of those with a shallow or localised carrier.", "The chemical potentials rest on energies at 0 K in r²SCAN, by our DFT code, of the elements, the host and any competing phases, each relaxed within its symmetry and searched for lower magnetic states in small cells. Those phases were picked from lists of known and predicted crystals by earlier calculations and learned potentials' estimates, so one may have been missed. Unmeasured cells that seem to be only the host with a little of the guest weren't counted.", "At a charge of +4 it has moved so far that it is really an interstitial beside a vacancy."], "on HSE06": ["Our DFT code then relaxed the perfect cell and seven of the defect's structures in HSE06, on the same lattice. The perfect cell's atoms moved by up to 0.01 Å, which gained 0.01 eV, and the defect's structures were given the same moves beforehand. The valence-band top and the gap of 5.71 eV are HSE06's by our DFT code for the crystal's own cell, whose atoms were relaxed likewise, but on a k-mesh and with its symmetry kept. That widened the gap by 0.02 eV.", "At each structure's end our DFT code searched for a lower electronic state, with the net spin free. The atoms were held in that search, so it can miss a state that is lower only once they have moved. For the states that count it found none more than 0.03 eV lower.", "With r²SCAN, VASP also relaxed the states that are stable or nearly so in a larger supercell, of 160 atoms whose images lie 13.9 Å apart, and corrected them likewise. That changed their energies by +0.18 eV at +5, +0.13 eV at +4, +0.16 eV at +3, +0.02 eV at +2, −0.01 eV at +1, 0.00 eV at 0 and +0.02 eV at −1. HSE06 wasn't run in that cell, and its energies at those charges are given the same changes. Any other charge takes the change of the nearest one that was repeated.", "As the Fermi level rises through the gap, the defect's charge goes from +5 to +4, then +2, then +1, then 0, then −1. (+5/+4) lies 0.12 eV above the valence-band top and 5.59 eV below the conduction-band bottom. (+4/+2) lies 1.31 eV above the valence-band top and 4.40 eV below the conduction-band bottom. It takes more than one electron at once (negative U), and there the charge +3 lies 0.21 eV higher. (+2/+1) lies 1.88 eV above the valence-band top and 3.84 eV below the conduction-band bottom. (+1/0) lies 1.89 eV above the valence-band top and 3.83 eV below the conduction-band bottom. (0/−1) lies 2.21 eV above the valence-band top and 3.51 eV below the conduction-band bottom.", "Counting from the valence-band top, the study from r²SCAN's energies, in HSE06's gap of 5.69 eV on r²SCAN's structure, has (+4/+2) at 1.10 eV; (+2/0) at 1.63 eV; (0/−1) at 2.15 eV.", "At a charge of −1, it has 4 Sc at 2.04 to 2.11 Å, where O had 4 Sc at 2.08 to 2.15 Å. At a charge of 0, with one unpaired electron and 71% of the atoms' spin on one N, it has 4 Sc at 2.10 to 2.30 Å, where O had 4 Sc at 2.08 to 2.15 Å. At a charge of +1, it has 1 O at 1.54 Å and 3 Sc at 2.05 to 2.24 Å, where O had 4 Sc at 2.08 to 2.15 Å (of which 1 Sc is now 2.91 Å away), and lies 0.7 Å off the site, and one O atom has moved 0.7 Å towards the defect's site. At a charge of +2, with one unpaired electron and 84% of the atoms' spin on one N and one O, it has 1 O at 1.37 Å and 1 Sc at 2.10 Å, where O had 4 Sc at 2.08 to 2.15 Å (of which 3 Sc are now 2.38 to 3.00 Å away), and lies 0.7 Å off the site, and one O atom has moved 0.8 Å towards the defect's site. At a charge of +4, with one unpaired electron and 57% of the atoms' spin on one N, it has 2 O at 1.35 Å, where O had 4 Sc at 2.08 to 2.15 Å (of which 4 Sc are now 2.41 to 4.35 Å away), and lies 2.0 Å off the site.", "The defect's own relaxation in HSE06 gained 0.14 eV at +5, 0.06 eV at +4, 0.06 eV at +3, 0.03 eV at +2, 0.01 eV at +1, 0.01 eV at 0 and 0.00 eV at −1.", "At a charge of 0 the defect can capture an electron from the conduction-band bottom, which frees 3.51 eV. The atoms then move, by 1.5 amu^½ Å in mass-weighted distance, and give 1.18 eV to phonons, so the emission peaks at 2.33 eV. Of that relaxation, 0.34 eV is the correction for the cell's size, mostly for the ions' polarisation beyond it. The motion and its forces are only those within the cell. By the forces that set off that motion, the phonons' mean energy is 63 meV, and so the Huang–Rhys factor is 19. That makes the band 0.64 eV wide at half its height in the cold, and 0.70 eV at 300 K. The two states' parabolas cross 1.1 eV up, which is the classical barrier to capture without light. Any error in HSE06's gap passes into these energies. Stiff modes rule the phonons' mean energy, so the Huang–Rhys factor is a lower bound. This hybrid's light, as it's calculated here, wasn't checked against measurement.", "That near the valence-band top, and at so high a charge, (+5/+4) may not lie in the gap at all, given the error of the correction for the cell's size. At a charge of +5 the correction for the cell's size is 2.9 eV. It takes the charge as a point, and hasn't been tested here at so high a charge, so what rests on that state is less sure than usual.", "The charge +1 is stable by only 0.01 eV, which is within this method's error, so it may not be stable at all. In the study in r²SCAN, the last hole at a charge of +5 is bound hardly more deeply, if at all, than one that traps itself in the perfect crystal, which gains 0.43 eV with its self-interaction avoided. So it may belong or pass to the host, and that charge may not be stable. HSE06 often makes so wide a gap too narrow, by a few tenths of an eV or, in the widest, by over 2 eV, so levels may lie further from one edge or both than is given, and one just inside the true gap may be missed.", "No charge more positive than +5 was calculated, though it may reach one, so a level may be missing, and the formation energy too high.", "At a charge of +4 it has moved so far that it is really an interstitial beside a vacancy."], "on DD-RSH-CAM": ["Our DFT code then relaxed the perfect cell and seven of the defect's structures in DD-RSH-CAM, on the same lattice. The perfect cell's atoms moved by up to 0.01 Å, which gained 0.05 eV, and the defect's structures were given the same moves beforehand. The valence-band top and the gap of 7.28 eV are DD-RSH-CAM's by our DFT code for the crystal's own cell, whose atoms were relaxed likewise, but on a k-mesh and with its symmetry kept. That widened the gap by 0.05 eV. DD-RSH-CAM's share of exact exchange falls from 100% at short range to 24% at long range, which is the inverse of the crystal's electronic permittivity, and is half way between at 0.3 Å.", "At each structure's end our DFT code searched for a lower electronic state, with the net spin free. The atoms were held in that search, so it can miss a state that is lower only once they have moved. For the states that count it found none more than 0.03 eV lower.", "With r²SCAN, VASP also relaxed the states that are stable or nearly so in a larger supercell, of 160 atoms whose images lie 13.9 Å apart, and corrected them likewise. That changed their energies by +0.18 eV at +5, +0.13 eV at +4, +0.16 eV at +3, +0.02 eV at +2, −0.01 eV at +1, 0.00 eV at 0 and +0.02 eV at −1. DD-RSH-CAM wasn't run in that cell, and its energies at those charges are given the same changes. Any other charge takes the change of the nearest one that was repeated.", "As the Fermi level rises through the gap, the defect's charge goes from +5 to +4, then +2, then 0, then −1. (+5/+4) lies 0.81 eV above the valence-band top and 6.47 eV below the conduction-band bottom. (+4/+2) lies 2.20 eV above the valence-band top and 5.08 eV below the conduction-band bottom. It takes more than one electron at once (negative U), and there the charge +3 lies 0.12 eV higher. (+2/0) lies 2.71 eV above the valence-band top and 4.57 eV below the conduction-band bottom. It takes more than one electron at once (negative U), and there the charge +1 lies 0.13 eV higher. (0/−1) lies 3.23 eV above the valence-band top and 4.04 eV below the conduction-band bottom.", "Counting from the valence-band top, the study from r²SCAN's energies, in HSE06's gap of 5.7 eV, has (+4/+2) at 1.10 eV; (+2/0) at 1.63 eV; (0/−1) at 2.15 eV.", "At a charge of −1, it has 4 Sc at 2.04 to 2.10 Å, where O had 4 Sc at 2.08 to 2.15 Å. At a charge of 0, with one unpaired electron and 74% of the atoms' spin on one N, it has 4 Sc at 2.11 to 2.31 Å, where O had 4 Sc at 2.08 to 2.15 Å. At a charge of +2, with one unpaired electron and 63% of the atoms' spin on one N, it has 1 O at 1.37 Å and 1 Sc at 2.10 Å, where O had 4 Sc at 2.08 to 2.15 Å (of which 3 Sc are now 2.39 to 3.01 Å away), and lies 0.8 Å off the site, and one O atom has moved 0.8 Å towards the defect's site. At a charge of +4, with one unpaired electron and 60% of the atoms' spin on one N, it has 2 O at 1.33 Å, where O had 4 Sc at 2.08 to 2.15 Å (of which 4 Sc are now 2.42 to 4.36 Å away), and lies 2.0 Å off the site. At a charge of +5, it has 2 O at 1.22 Å, where O had 4 Sc at 2.08 to 2.15 Å (of which 4 Sc are now 2.49 to 4.44 Å away), and lies 2.1 Å off the site.", "The defect's own relaxation in DD-RSH-CAM gained 0.33 eV at +5, 0.14 eV at +4, 0.15 eV at +3, 0.06 eV at +2, 0.02 eV at +1, 0.01 eV at 0 and 0.00 eV at −1.", "At a charge of 0 the defect can capture an electron from the conduction-band bottom, which frees 4.04 eV. The atoms then move, by 1.7 amu^½ Å in mass-weighted distance, and give 1.29 eV to phonons, so the emission peaks at 2.76 eV. Of that relaxation, 0.37 eV is the correction for the cell's size, mostly for the ions' polarisation beyond it. The motion and its forces are only those within the cell. By the forces that set off that motion, the phonons' mean energy is 64 meV, and so the Huang–Rhys factor is 20. That makes the band 0.68 eV wide at half its height in the cold, and 0.74 eV at 300 K. The two states' parabolas cross 1.5 eV up, which is the classical barrier to capture without light. Any error in DD-RSH-CAM's gap passes into these energies. Stiff modes rule the phonons' mean energy, so the Huang–Rhys factor is a lower bound. This hybrid's light, as it's calculated here, wasn't checked against measurement.", "At a charge of +5 the correction for the cell's size is 3.0 eV. It takes the charge as a point, and hasn't been tested here at so high a charge, so what rests on that state is less sure than usual.", "In the study in r²SCAN, the last hole at a charge of +5 is bound hardly more deeply, if at all, than one that traps itself in the perfect crystal, which gains 0.43 eV with its self-interaction avoided. So it may belong or pass to the host, and that charge may not be stable. In our tests on oxides of Zn, Cd or main-group metals, DD-RSH-CAM's gap was usually wider than the measured one, in nine of them by 0.7 eV on average. So this gap may be too wide, and levels may lie nearer one edge or both than is given.", "No charge more positive than +5 was calculated, though it may reach one, so a level may be missing, and the formation energy too high.", "At a charge of +4 and +5 it has moved so far that it is really an interstitial beside a vacancy."]}, "run_times": ["HSE06 single point, with a search for lower states, in our DFT code, 2 runs (80 atoms): 647 to 1,130 s each on 8 vCPUs (Intel Xeon).", "HSE06 relaxation, with a search for lower states, in our DFT code, 8 runs (80 atoms): 456 to 2,316 s each on 8 vCPUs (AMD EPYC, Intel Xeon).", "HSE06 band edges of the host in our DFT code (40 atoms): 44 s on 16 vCPUs (AMD EPYC).", "HSE06 relaxation of the host's own cell in our DFT code (40 atoms): 368 s on 8 vCPUs (Intel Xeon).", "HSE06 band edges of the host in our DFT code (40 atoms): 79 s on 8 vCPUs (AMD EPYC).", "DD-RSH-CAM single point, with a search for lower states, in our DFT code, 2 runs (80 atoms): 343 to 582 s each on 8 vCPUs (AMD EPYC).", "DD-RSH-CAM relaxation, with a search for lower states, in our DFT code, 8 runs (80 atoms): 538 to 10,095 s each on 8 vCPUs (AMD EPYC, Intel Xeon).", "DD-RSH-CAM band edges of the host in our DFT code, 2 runs (40 atoms): 67 to 193 s each on 16 vCPUs (AMD EPYC, Intel Xeon).", "DD-RSH-CAM relaxation of the host's own cell in our DFT code (40 atoms): 847 s on 8 vCPUs (Intel Xeon).", "HSE06 single point of a reference in our DFT code, 2 runs (2 atoms): 6 to 10 s each on 8 vCPUs (AMD EPYC).", "r²SCAN single point, with a search for lower states, in our DFT code, 5 runs (80 atoms): 59 to 142 s each on 8 vCPUs (AMD EPYC, Intel Xeon).", "r²SCAN single point of a reference in our DFT code, 2 runs (2 atoms): 3 to 9 s each on 8 vCPUs (AMD EPYC).", "G₀W₀ of the host in our DFT code (40 atoms): 17 s on 16 vCPUs (AMD EPYC).", "G₀W₀ of a doped supercell in our DFT code, 2 runs (80 atoms): 176 to 179 s each on 16 vCPUs (Intel Xeon)."]}